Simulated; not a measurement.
{"formula": "ScBr3", "space_group": "R-3", "property": "spin–orbit splittings at the band edges", "method": {"name": "r²SCAN with spin–orbit coupling", "program": "dft", "known_error": "In our tests on 11 semiconductors with no atom heavier than tellurium, r²SCAN's split-off energies were typically 5% under the measured ones (in Carrier and Wei, arXiv:cond-mat/0403409), while its gaps are usually too narrow, and its spin splittings have had only one test against measurement (Sakano et al., arXiv:1205.3005)."}, "notes": ["The bands, and so the gap, were made self-consistent with spin–orbit coupling, with no atom moved.", "The crystal has an inversion, which with time reversal keeps every level twofold, so no band's spins are split.", "Coordinates of k are in the reciprocal axes of the conventional cell.", "The remaining notes are on the crystal's structure and ground state.", "The gap of a halide in r²SCAN+rVV10 is typically 25 to 35% too narrow, by our tests."], "caution": "Some of these results are doubtful; see the notes after them.", "values": {"r²SCAN_gap_without_the_coupling_eV": 3.28, "r²SCAN_gap_with_the_coupling_eV": 3.13, "valence_top_at": "Γ", "conduction_bottom_at": "near k = (0.49, 0.03, 0.29)", "valence_spin_splitting_meV": 0, "valence_spin_splitting_coefficient_α_eV_Å": 0, "conduction_spin_splitting_meV": 0, "conduction_spin_splitting_coefficient_α_eV_Å": 0}, "measured": ["Measured: optical gap 3.5 eV (p to d band edge, approximate, optical absorption)."], "structure": {"cell": {"a": 6.655, "c": 18.726}, "sites": [["Sc", "6c", 0, 0, 0.1664], ["Br", "18f", 0.0007, 0.3504, 0.4187]], "relaxed_in": "r²SCAN+rVV10", "starting_structure": "a calculated one from the Materials Cloud three-dimensional crystals database, as copied in the data set Massive Atomic Diversity"}, "ground_state": {"method": "r²SCAN+rVV10", "program": "dft", "energy_above_hull_meV_per_atom": 0, "magnetic_order": "none"}, "notes_on_the_results": {"notes": ["Without the coupling, the valence edge at Γ has three levels within 82 meV. With it, the second pair of levels there lies 58 meV lower than the first, and the third 419 meV lower. The closest fit to one threefold level has a split-off energy of 384 meV. That doesn't count as a value, since without the coupling another level lies only 233 meV beyond them, and may be among those pairs.", "Without the coupling, the conduction edge isn't a threefold level that lies clear of the other bands, so it gets no split-off energy."]}, "run_times": {"this_property": ["r²SCAN single point, 2 runs (8 atoms): 5 s (50 k-points) and 8 s (196 k-points) on 4 vCPUs (AMD EPYC).", "r²SCAN single point with band energies, 3 runs (8 atoms, 50 k-points): from 7 s (bands at 45 k-points) to 11 s (bands at 64 k-points) on 4 vCPUs (AMD EPYC), summing to 26 s.", "r²SCAN+SOC single point with band energies (8 atoms, 50 k-points, with a search for the band edges over many further k-points): 10 s on 16 vCPUs (Intel Xeon).", "Together these used 5.3 vCPU-minutes."]}}